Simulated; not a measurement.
{"formula": "V2Ni6Ir", "space_group": "C2/m", "property": "relaxed structure and formation energy", "method": {"name": "r²SCAN", "program": "dft", "known_error": "On alloys and other crystals with few anions or none in our tests, it missed measured formation enthalpies by 0.05 eV per atom and volumes by 1.5% on average. Its competing phases and elements may have used any of our builds. Put on one zero, their energies agreed within 0.13 meV per atom in nine of ten, but about one magnetic run in fifty ended in another state."}, "notes": ["A learned potential took the relaxation's first steps, and DFT finished it. No distortion of lower symmetry was looked for, except any that an order of spins or orbitals brings, so the crystal may be unstable against one.", "The values with spin–orbit coupling rest on a further run, with no atom moved. All the others leave it out.", "The hull is built from a list of measured and predicted phases of these elements, in the same method. Most of those were relaxed by a learned potential and then loosely by DFT, which in a few left the potential's cell as it was.", "In our tests the cohesive energies of 22 transition metals missed by 0.4 eV per atom on average, and a compound carries its elements' errors in proportion.", "The states at the Fermi level are averaged over about 0.1 eV.", "A label such as Ni1 counts that element's sites, in the structure's order.", "The formation energy is relative to bcc V, ferromagnetic fcc Ni and fcc Ir.", "Our list of phases has no other structure of this formula, so none was compared."], "structure": {"cell": {"a": 8.101, "b": 3.534, "c": 7.582, "beta": 110.23}, "sites": [["V", "4i", 0.3279, 0, 0.7664], ["Ni", "4i", 0.0005, 0, 0.6638], ["Ni", "4i", 0.3327, 0, 0.1122], ["Ni", "4i", 0.3344, 0, 0.4469], ["Ir", "2a", 0, 0, 0]], "relaxed_in": "r²SCAN", "before_relaxation": {"source": "a calculated one from the Alexandria database", "space_group": "C2/m", "cell": {"a": 8.166, "b": 3.579, "c": 7.656, "beta": 109.86}, "sites": [["V", "4i", 0.3284, 0, 0.7675], ["Ni", "4i", 0.0005, 0, 0.6642], ["Ni", "4i", 0.3328, 0, 0.1124], ["Ni", "4i", 0.3344, 0, 0.4469], ["Ir", "2a", 0, 0, 0]]}}, "values": {"formation_energy_eV_per_atom": -0.213, "energy_above_hull_meV_per_atom": 35, "cohesive_energy_eV_per_atom": 5.14, "band_gap_eV": 0.0, "states_at_fermi_level_per_eV_per_atom": 0.97, "unenhanced_sommerfeld_coefficient_mJ_per_K2_per_mol_of_atoms": 2.29, "density_g_per_cm3": 10.54, "volume_Å3_per_atom": 11.31, "magnetic_order": "none", "formation_energy_with_spin_orbit_eV_per_atom": -0.215, "band_gap_with_spin_orbit_eV": 0.0, "states_at_fermi_level_with_spin_orbit_per_eV_per_atom": 0.96, "dimensions_of_bonding": 3, "is_polar": false, "nearest_neighbours_Å": {"V–Ni": 2.44, "Ni–Ni": 2.47, "Ni–Ir": 2.53}, "neighbours": {"V": "10 Ni at 2.44 to 2.61 Å and 2 Ir at 2.55 Å [cuboctahedron]", "Ni1": "8 Ni at 2.47 to 2.55 Å, 3 V (1 at 2.49 and 2 at 2.54 Å) and 1 Ir at 2.55 Å [cuboctahedron]", "Ni2": "5 Ni (4 at 2.50 and 1 at 2.53 Å), 3 Ir (1 at 2.53 and 2 at 2.55 Å) and 4 V (2 at 2.55, 1 at 2.58 and 1 at 2.61 Å) [cuboctahedron]", "Ni3": "3 V (1 at 2.44 and 2 at 2.45 Å) and 9 Ni at 2.47 to 2.55 Å [cuboctahedron]", "Ir": "8 Ni (2 at 2.53 and 6 at 2.55 Å) and 4 V at 2.55 Å [cuboctahedron]"}, "shortest_distances_of_other_pairs_Å": {"V–V": 3.53, "Ir–Ir": 3.53}, "lowest_mixture_of_other_formulas": [{"formula": "VNi3", "space_group": "I4/mmm", "share_of_atoms": 0.741, "formation_energy_eV_per_atom": -0.223, "structure_is_from": "the Materials Project"}, {"formula": "VIr3", "space_group": "P6_3/mmc", "share_of_atoms": 0.148, "formation_energy_eV_per_atom": -0.554, "structure_is_from": "the Materials Project"}, {"formula": "Ni", "share_of_atoms": 0.111}], "energy_above_that_mixture_meV_per_atom": 35}, "notes_on_the_results": {"notes": ["The VIr₃ in the mixture lies 19 meV per atom below a measured form, which is in space group Pm-3m (COD 1538096).", "No lower state came from starting with parallel or opposed spins."]}, "run_times": {"relaxation_and_ground_state": ["The learned potential PET-OMat, first guess at the structure, which DFT may not use (9 atoms): 8 s on 4 vCPUs (AMD EPYC).", "r²SCAN single point, 16 runs (9 atoms): from 13 s (320 k-points, light settings) to 58 s (320 k-points, spin-polarised, light settings) on 4 vCPUs (AMD EPYC), summing to 9.3 min.", "r²SCAN single point, 3 runs: from 12 s (9 atoms, 980 k-points) to 24 s (18 atoms, 160 k-points, spin-polarised, light settings) on 16 vCPUs (AMD EPYC), summing to 55 s.", "r²SCAN relaxation (9 atoms, 384 k-points, 6 steps): 12 s on 16 vCPUs (AMD EPYC).", "r²SCAN single point with band energies (9 atoms, 480 k-points, bands at 614 k-points): 14 s on 16 vCPUs (AMD EPYC).", "r²SCAN single point with density of states (9 atoms, 192 k-points, 1,536-point k-mesh for the density of states): 11 s on 16 vCPUs (AMD EPYC).", "r²SCAN+SOC single point with density of states (9 atoms, 192 k-points, 1,536-point k-mesh for the density of states): 34 s on 16 vCPUs (AMD EPYC).", "Together these used 71 vCPU-minutes."]}}